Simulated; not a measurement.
{"formula": "CePm2SmN4", "space_group": "P2/m", "property": "band gap", "method": {"name": "HSE06, without phonons or spin–orbit coupling", "program": "our DFT code", "known_error": "In our tests HSE06 left no gap in two magnets that are measured to have one of about 1 eV or more."}, "notes": ["The calculation keeps the crystal's symmetry, so it could miss a gap that needs orbitals or charges to order, or atoms to pair.", "The remaining notes are on the crystal's structure and ground state.", "Pm and Sm are calculated as trivalent, with their 4f electrons held in the core, so those moments and levels are left out. Their PAW files are pslibrary's, regenerated with an added f projector that was set by agreement with VASP.", "r²SCAN leaves the 4f electron of trivalent Ce at the Fermi level, which can make an insulator a metal. A partly filled 4f shell has several states in r²SCAN, and a calculation can end in one that is up to 0.1 eV per atom above the lowest."], "caution": "Some of these results are doubtful; see the notes after them.", "values": {"band_gap_eV": 0.0, "sizes_of_the_largest_moments_within_atomic_spheres_μB": {"Ce": 0.71}}, "structure": {"cell": {"a": 6.209, "b": 3.591, "c": 6.211, "beta": 109.34}, "sites": [["Ce", "1a", 0, 0, 0], ["Pm", "1f", 0, 0.5, 0.5], ["Pm", "1g", 0.5, 0, 0.5], ["Sm", "1e", 0.5, 0.5, 0], ["N", "2m", 0.2474, 0, 0.7558], ["N", "2n", 0.2452, 0.5, 0.2435]], "relaxed_in": "r²SCAN", "starting_structure": "a calculated one from the Alexandria database"}, "ground_state": {"method": "r²SCAN", "program": "our DFT code", "energy_above_hull_meV_per_atom": 2, "band_gap_eV": 0.0, "magnetic_order_without_the_4f_moments_of_Pm_and_Sm": "ferromagnetic", "kind_of_order_is_decided_in_this_method": false}, "notes_on_the_results": {"notes": ["Neither spin has a gap at the Fermi level in HSE06.", "HSE06's state is the lower of two that were found with the d or f orbitals filled differently, by 8 meV per atom.", "HSE06's run for the gap ends with other moments than the ground state's: the net moment per formula unit goes from 0.48 to 0.86 μB.", "The remaining notes are on the crystal's structure and ground state.", "The magnetic order is undecided, since the lowest states are too close to rank with confidence. DFT often gives a metal weak moments, outside its 4f shells, that the real one lacks, so this one's may not be real. In the real crystal, ordered 4f spins can induce such weak moments, and set their order."]}, "run_times": {"this_property": ["Our DFT code, HSE06 single point with band energies, 2 runs (8 atoms, 128 k-points, bands at 4 k-points, spin-polarised): 8.4 to 44 min each on 16 vCPUs (Intel Xeon).", "Our DFT code, PBEsol+U single point, 3 runs (8 atoms, 16 k-points, spin-polarised): 15 to 41 s each on 4 vCPUs (Intel Xeon), summing to 89 s.", "Our DFT code, PBEsol+U search for the lowest filling of the orbitals (8 atoms, 16 k-points, spin-polarised, light settings): 2.2 min on 4 vCPUs (Intel Xeon).", "Together these used 14 vCPU-hours."]}}